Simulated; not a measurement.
{"formula": "La6PdTe2", "space_group": "P-62m", "property": "magnetic ground state among collinear orders", "method": {"name": "r²SCAN+rVV10", "program": "dft", "known_error": "On metals with no moment on V to Ni or in an f shell in our tests, it told rightly whether a magnet has a net moment or is an antiferromagnet in 4 of 7, gave moments to 7 of 18 that have no magnetic order, and made weak magnets' moments several times too large. Its competing phases and elements may have used any of our builds. Put on one zero, their energies agreed within 0.13 meV per atom in nine of ten, but about one magnetic run in fifty ended in another state."}, "notes": ["The moments are spins alone, and a site's is that within a sphere whose radius is about 0.4 of its atom's shortest bond.", "A label such as La1 counts that element's sites, in the structure's order.", "The values with spin–orbit coupling rest on a further run, with no atom moved and the spins started along c. All the others leave it out."], "caution": "Some of these results are doubtful; see the notes after them.", "values": {"magnetic_order": "ferrimagnetic", "kind_of_order_is_decided_in_this_method": false, "net_moment_μB_per_formula_unit": 0.28, "magnetisation_T": 0.012, "site_moments_μB": {"La1": [0.08, 0.04, -0.08], "La2": {"from": -0.1, "to": 0.1}}, "spin_polarisation_at_fermi_level_percent": -3, "with_spin_orbit": {"net_spin_moment_μB_per_formula_unit": 0.25}, "without_it_on_the_same_k_points": {"net_spin_moment_μB_per_formula_unit": 0.25}, "list_of_orders": [{"order": "weak moments", "energy_meV_per_magnetic_atom": -1.7}, {"order": "parallel spins", "energy_meV_per_magnetic_atom": 0}, {"order": "no moments", "energy_meV_per_magnetic_atom": 8.6}]}, "structure": {"cell": {"a": 8.864, "c": 4.104}, "sites": [["La", "3f", 0.4195, 0, 0], ["La", "3g", 0.754, 0, 0.5], ["Pd", "1a", 0, 0, 0], ["Te", "2d", "1/3", "2/3", 0.5]], "relaxed_in": "r²SCAN+rVV10", "starting_structure": "a calculated one from the Alexandria database"}, "ground_state": {"method": "r²SCAN+rVV10", "program": "dft", "energy_above_hull_meV_per_atom": 13}, "notes_on_the_results": {"notes": ["By their coarse meshes of k-points, the list's energies can be several meV off.", "The polarisation is averaged over about 0.1 eV, and is negative since it favours the minority spin.", "Learned potentials relaxed some other structures of this formula and put them higher, and DFT didn't calculate them, so one may still be lower.", "The magnetic order is undecided, since a rougher run with opposed spins, which are slight within the atomic spheres, ended near or below parallel spins and wasn't followed up. The values are for the lowest of the other states. Spins are opposed in 2/3 of the La1–La2 pairs at 3.61 Å and in none of the La2–La2 pairs at 3.78 Å. The pairs that Te bridges at over 140° are La–Te–La at 6.40 Å (142°), half opposed. DFT often gives a metal weak moments that the real one lacks, so this one's may not be real.", "No state is clearly lower than this one, of those found from seven collinear starts. The list's distances and energies, per magnetic atom, are from rougher runs with fewer k-points, on the structure relaxed from parallel spins. With the two compared states relaxed and with the full k-points, the best other state whose large spins aren't parallel, which has no moments, lies 11.1 meV per magnetic atom higher. One rougher run, whose opposed spins are slight within the atomic spheres, ended 2.8 meV per magnetic atom above parallel spins, and isn't counted among the other states. So parallel spins may lead by less or not at all. The atoms that count as magnetic here are 2/3 of the La.", "In its magnetic order, a distortion shifts atoms by up to 0.02 Å, which is averaged out in the structure that is given."]}}